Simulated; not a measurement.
{"formula": "RaAg2SiS4", "space_group": "I222", "property": "relaxed structure and formation energy", "method": {"name": "r²SCAN", "program": "dft", "known_error": "On compounds other than oxides and halides in our tests, it missed measured formation enthalpies by 0.06 eV per atom and volumes by 1.6% on average."}, "notes": ["A learned potential took the relaxation's first steps, and DFT finished it. No distortion of lower symmetry was looked for, except any that an order of spins or orbitals brings, so the crystal may be unstable against one.", "The values with spin–orbit coupling rest on a further run, with no atom moved. All the others leave it out.", "The hull is built from a list of measured and predicted phases of these elements, in the same method. Most of those were relaxed by a learned potential and then loosely by DFT, which in a few left the potential's cell as it was.", "In our tests the cohesive energies of 22 transition metals missed by 0.4 eV per atom on average, and a compound carries its elements' errors in proportion.", "Nearly all the compounds of Ra from which the hull is built are copies of like elements' compounds, so a missing competing phase is likelier than usual.", "Radium has no stable isotope, so this crystal is radioactive.", "r²SCAN puts Cu's and Ag's filled d levels too high, so such a compound's gap is typically 0.6 to 1.1 eV too narrow, and can close."], "caution": "Some of these results are doubtful; see the notes after them.", "values": {"formation_energy_eV_per_atom": -1.044, "energy_above_hull_meV_per_atom": 0, "cohesive_energy_eV_per_atom": 4.01, "band_gap_eV": 1.44, "gap_is_direct": false, "least_direct_gap_eV": 1.85, "density_g_per_cm3": 5.14, "volume_Å3_per_atom": 24.15, "magnetic_order": "none", "formation_energy_with_spin_orbit_eV_per_atom": -1.042, "band_gap_with_spin_orbit_eV": 1.44, "least_direct_gap_with_spin_orbit_eV": 1.85, "dimensions_of_bonding": 3, "is_polar": false, "nearest_neighbours_Å": {"Si–S": 2.14, "Ag–S": 2.48, "Ra–S": 3.34}, "neighbours": {"Ag": "4 S (2 at 2.48 and 2 at 2.89 Å, the nearest two 163° apart) and 1 Ag at 3.16 Å [AgS₄, with angles of 91, 96, 127 and 163°]", "Ra": "8 S (4 at 3.34 and 4 at 3.37 Å) [RaS₈ triangular dodecahedron]", "Si": "4 S at 2.14 Å [SiS₄ tetrahedron]", "S": "1 Si at 2.14 Å, 2 Ag at 2.48 and 2.89 Å and 2 Ra at 3.34 and 3.37 Å"}, "shortest_distances_of_other_pairs_Å": {"Ag–Si": 3.68, "Ag–Ra": 3.88}, "lowest_mixture_of_other_formulas": [{"formula": "Ra2SiS4", "space_group": "Pnma", "share_of_atoms": 0.438, "formation_energy_eV_per_atom": -1.843, "structure_is_by_analogy": true}, {"formula": "Ag10Si3S11", "space_group": "P-1", "share_of_atoms": 0.429, "formation_energy_eV_per_atom": -0.4, "structure_is_from": "the Materials Project"}, {"formula": "Ag8SiS6", "space_group": "Pna2_1", "share_of_atoms": 0.134, "formation_energy_eV_per_atom": -0.295, "structure_is_from": "the Materials Project"}], "energy_above_that_mixture_meV_per_atom": -27}, "structure": {"cell": {"a": 6.641, "b": 7.085, "c": 8.211}, "sites": [["Ag", "4i", 0, 0, 0.3075], ["Ra", "2b", 0.5, 0, 0], ["Si", "2d", 0, 0.5, 0], ["S", "8k", 0.1831, 0.3221, 0.149]], "relaxed_in": "r²SCAN", "before_relaxation": {"source": "a guess, made by putting other elements into another crystal's structure, with its cell estimated from like compounds, by learned potentials and a fit to DFT's volumes", "space_group": "I222", "cell": {"a": 6.711, "b": 6.8, "c": 8.501}, "sites": [["Ag", "4i", 0, 0, 0.2527], ["Ra", "2b", 0.5, 0, 0], ["Si", "2d", 0, 0.5, 0], ["S", "8k", 0.1817, 0.3191, 0.1459]]}}, "notes_on_the_results": {"notes": ["The crystal's relaxation moved far from the starting structure.", "Through its 4 S, Ag shares edges with 4 Ra, and corners with 4 Ag (Ag–S–Ag 134°) and 4 Si. Through its 8 S, Ra shares edges with 8 Ag and 2 Si, and corners with 8 Ra and 4 Si. Through its 4 S, Si shares edges with 2 Ra, and corners with 8 Ag and 4 Ra.", "The formation energy is relative to fcc Ag, bcc Ra, diamond Si and orthorhombic S₈.", "Another structure of this formula, one built by analogy with a form of BaAg₂SiS₄, in space group I-42m, lies 2 meV per atom above the crystal, which counts as a tie, and its volume is about 2% smaller.", "No moments survive from a start with parallel spins.", "The band gap is indirect, from the zone-boundary point k = (0, 0, 1) to Γ. The least direct gap lies at the zone-boundary point k = (0, 0, 1). Here k is in the reciprocal axes of the conventional cell."]}, "run_times": {"relaxation_and_ground_state": ["The learned potential PET-MAD, first guess at the structure, which DFT may not use (8 atoms): 11 s on 4 vCPUs (AMD EPYC).", "r²SCAN single point, 3 runs (8 atoms): from 9 s (3×3×3 k-mesh) to 36 s (4×4×4 k-mesh, spin-polarised) on 4 vCPUs (Intel Xeon), summing to 76 s.", "r²SCAN relaxation (8 atoms, 4×4×4 k-mesh, 19 steps): 3.9 min on 4 vCPUs (Intel Xeon).", "r²SCAN single point with band energies, 2 runs (8 atoms, 4×4×4 k-mesh): 14 s (bands at 8 k-points) and 33 s (bands at 70 k-points) on 4 vCPUs (Intel Xeon).", "r²SCAN+SOC single point with band energies (8 atoms, 3×3×3 k-mesh, bands at 9 k-points): 57 s on 4 vCPUs (Intel Xeon).", "Together these used 28 vCPU-minutes."]}}